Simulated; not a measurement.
{"formula": "La4N2Se2S", "space_group": "C2/m", "property": "surface energy and band edges", "of": {"face": "(0 1 0)", "termination": "La4N2Se2S, with La4N2Se2S at 2.04 Å beneath it as cut"}, "method": {"name": "r²SCAN on a slab, with HSE06 for the band edges that are marked so", "program": "dft", "known_error": "In our tests on ten faces, ionisation energies were on average 0.4 eV off in HSE06 and 0.8 in r²SCAN, and up to 1.1 and 1.7 too low (MgO), and seven faces' affinities 0.3 and 0.4 eV off on average, and up to 0.9 and 1.2; the surface energy is untested."}, "notes": ["The band edges are the crystal's own, and leave out the face's states in the gap.", "The cut breaks 11.0 La–Se (3.22 to 3.42 Å), 3.7 La–N (2.43 Å) and 3.7 La–S (2.91 Å) bonds per nm², for the two new faces together.", "The slab is bare and stoichiometric. A learned potential (PET-OMat) chose its cut and starting positions, from which r²SCAN relaxed it, with its middle held. A reconstruction may have been missed.", "The remaining notes are on the crystal's structure and ground state.", "The gap in r²SCAN is typically 20 to 30% too narrow, by our tests."], "structure": {"cell": {"a": 15.572, "b": 4.08, "c": 7.435, "beta": 109.98}, "sites": [["La", "4i", 0.2131, 0, 0.1705], ["La", "4i", 0.4632, 0, 0.2432], ["N", "4i", 0.3277, 0, 0.0183], ["Se", "4i", 0.1275, 0, 0.5377], ["S", "2a", 0, 0, 0]], "relaxed_in": "r²SCAN", "starting_structure": "a calculated one from the Alexandria database", "slab": {"atoms": 81, "thickness_A": 18.4, "surface_cell": {"a": 7.43, "b": 14.79, "gamma": 81.8}}}, "values": {"surface_energy_J_per_m2": 1.03, "ionisation_energy_eV": 3.67, "electron_affinity_eV": 2.48, "ionisation_energy_hse06_eV": 3.96, "electron_affinity_hse06_eV": 2.32, "gap_at_face_eV": 1.08, "empty_surface_states_below_conduction_bottom_eV": 0.11, "tensile_surface_stress_averaged_over_directions_N_per_m": -0.2, "outer_atoms_move_out_from_slab_middle_A": {"La": {"least": -0.24, "greatest": -0.06}, "N": -0.04, "Se": -0.41, "S": 0.06}}, "ground_state": {"method": "r²SCAN", "program": "dft", "energy_above_hull_meV_per_atom": 21, "magnetic_order": "none"}, "run_times": {"this_property": ["The learned potential PET-OMat, first guess at the structure, which DFT may not use (9 atoms): 15 s on 4 vCPUs (Intel Xeon).", "The learned potential PET-OMat, screening and relaxations of candidate slabs, 3 runs (at most 128 atoms): from 36 s (1 face) to 2.4 min (15 faces) on 16 vCPUs (Intel Xeon), summing to 3.6 min.", "r²SCAN relaxation in a fixed cell, 6 runs (cell with vacuum): from 15 s (18 atoms, 8 k-points, 6 steps) to 50 s (54 atoms, 4 k-points, 5 steps) on 16 vCPUs, summing to 3.5 min.", "r²SCAN single point, 6 runs: from 13 s (9 atoms, 72 k-points) to 49 s (54 atoms, 2 k-points, cell with vacuum) on 4 vCPUs (AMD EPYC), summing to 2.5 min.", "r²SCAN single point, 6 runs (cell with vacuum): from 14 s (27 atoms, 15 k-points) to 50 s (54 atoms, 9 k-points) on 16 vCPUs, summing to 3.1 min.", "r²SCAN single point with band energies, 3 runs (cell with vacuum): from 31 s (27 atoms, 15 k-points, bands at 35 k-points) to 1.7 min (72 atoms, 9 k-points, bands at 20 k-points) on 16 vCPUs (AMD EPYC), summing to 3.8 min.", "r²SCAN single point with band energies, 2 runs (9 atoms, bands at 1 k-point): 8 s (36 k-points) and 12 s (80 k-points) on 4 vCPUs (Intel Xeon).", "HSE06 single point with band energies (9 atoms, 80 k-points, bands at 1 k-point): 23 s on 16 vCPUs (Intel Xeon).", "HSE06 single point, 3 runs (cell with vacuum): from 23 s (18 atoms, 6 k-points) to 1.9 min (54 atoms, 4 k-points) on 16 vCPUs (AMD EPYC), summing to 3.7 min.", "Together these used 5.0 vCPU-hours.", "These runs were for 3 cuts of its faces together."]}}